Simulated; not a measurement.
{"material": "5 layers of WS₂, stacked as AbA BcB CaC AbA CaC", "series": ["5 layers of WS₂: the stacking changes"], "method": "Plane-wave PAW DFT in VASP, with static nuclei and a dipole correction, for a free-standing stack. It's relaxed in r²SCAN+rVV10 at 380 eV and 12×12 k-points, and again in each of rev-vdW-DF2, optB86b-vdW and LDA, on that method's own lattice. The lattice is the lone layer's. HSE06-D3(BJ) gives single points on the r²SCAN+rVV10 structures, at 350 eV and 6×6 k-points. Levels are generalised Kohn–Sham ones, on the mesh and the lines of symmetry, or for HSE06 on its mesh and at the main method's edges and valleys. Spin–orbit coupling is left out unless it's named, and starts with spin were tried in r²SCAN+rVV10. Each layer's type of structure is assumed, and it may never have been made in that form. The stacking is chosen, and keeps its threefold symmetry. It needn't be the lowest. The FFT grids are set by hand, so that compared runs share them, and VASP warns wherever one is under its accurate size.", "definitions": "A stacking's letters are its planes' sites from the bottom, with capitals for the anions and a space between layers. Two layers are parallel if the sites run the same way from the first plane of each to its second. The binding energy is against the layers alone on the same lattice, per area of one interface, and a spacing is between the facing planes of atoms. The potential's step is the electrostatic potential in the vacuum above less that below, and so is positive where the dipole points up. An electron's vacuum level is that much higher below than above. The polarisation is the dipole per area, which is ε₀ times the step. The moved electrons are those that cross the middle of a gap as the layers are put together.", "known_errors": ["Against measurements, r²SCAN+rVV10's mean absolute error, as a share of their mean, is 16% for the steps of BN's and four dichalcogenides' parallel stacks of 2 to 6 layers (chiefly Wang et al., arXiv:2108.07659, and Cao et al., arXiv:2407.20303; 14 values, mostly too low; 18% in changes between like cases, with 13 of 16 the right way; mark met); 0.3% for hexagonal layers' lattice constants, against their bulk crystals' (11 values, mostly too high; 2.2% in changes between like cases, with 53 of 53 the right way; mark met); 1.6% for the distances between layers' middles, against their bulk crystals' (13 values, mostly too high; 3.4% in changes between like cases, with 67 of 67 the right way; mark met). The marks are our own, and were set beforehand.", "r²SCAN+rVV10's steps are 10% off measured ones in bilayers and 20% in thicker stacks, for BN and dichalcogenides. It puts MoS₂'s above those of WS₂, MoSe₂ and WSe₂, where the one study of all four puts it lowest.", "The LDA has no long-range dispersion. Its binding energies in an early sample of bilayers differ from r²SCAN+rVV10's by 34% (144 cases, mostly below, and 50% at worst).", "Band edges and gaps weren't checked against measurements. These methods' gaps, HSE06's included, are usually under a free layer's quasiparticle gap."], "layers": [{"layer": "WS₂", "structure": "trigonal prismatic (H)", "r²SCAN+rVV10": {"own_lattice_constant_A": 3.173, "strain_percent": 0.0, "size_of_its_own_step_V": 0.0}}], "each_layer_against_the_one_below": ["parallel", "parallel", "parallel", "parallel"], "lattice_constant_A": {"r²SCAN+rVV10": 3.173, "rev-vdW-DF2": 3.17, "optB86b-vdW": 3.168, "LDA": 3.131}, "binding_energy_meV_per_A2": {"r²SCAN+rVV10": 22.32, "LDA": 12.1}, "spacings_from_the_bottom_A": {"r²SCAN+rVV10": [3.13, 3.119, 3.119, 3.13], "rev-vdW-DF2": [3.051, 3.05, 3.05, 3.051], "optB86b-vdW": [3.067, 3.065, 3.065, 3.067], "LDA": [2.936, 2.942, 2.942, 2.936]}, "potential's_step_mV": {"r²SCAN+rVV10": -110.2, "rev-vdW-DF2": -122.3, "optB86b-vdW": -115.3, "LDA": -157.0, "HSE06-D3(BJ)": -99.1}, "methods_agree_on_its_sign": "yes", "polarisation_pC_per_m": {"r²SCAN+rVV10": -0.976, "rev-vdW-DF2": -1.083, "optB86b-vdW": -1.021, "LDA": -1.39, "HSE06-D3(BJ)": -0.877}, "rise_of_the_mean_potential_at_the_atoms_from_each_layer_to_the_next_mV": {"r²SCAN+rVV10": [-46.5, -54.8, -54.9, 46.0], "rev-vdW-DF2": [-52.3, -61.1, -60.4, 51.4], "rev-vdW-DF2 with spin–orbit coupling": [-51.7, -60.7, -59.8, 50.7], "optB86b-vdW": [-49.6, -57.6, -56.9, 48.8], "LDA": [-66.8, -78.6, -77.2, 65.5], "HSE06": [-41.7, -49.3, -49.2, 41.2]}, "electrons_moved_up_across_each_gap_1e12_per_cm2": {"r²SCAN+rVV10": [1.64, 1.69, 1.71, -1.65]}, "gap_eV": {"r²SCAN+rVV10": 1.216, "rev-vdW-DF2": 1.05, "rev-vdW-DF2 with spin–orbit coupling": 0.919, "optB86b-vdW": 1.083, "LDA": 0.914, "HSE06": 1.62}, "valence_and_conduction_edges_against_the_vacuum_above_eV": {"r²SCAN+rVV10": [-5.314, -4.098], "rev-vdW-DF2": [-5.347, -4.297], "rev-vdW-DF2 with spin–orbit coupling": [-5.342, -4.423], "optB86b-vdW": [-5.318, -4.235], "LDA": [-5.26, -4.346], "HSE06": [-5.518, -3.899]}, "their_places": {"r²SCAN+rVV10": ["Γ, with 2%, 13%, 36%, 40% and 10% on the layers from the bottom", "K, with 100%, 0%, 0%, 0% and 0% on the layers from the bottom"], "rev-vdW-DF2 with spin–orbit coupling": ["Γ, with 1%, 11%, 35%, 42% and 10% on the layers from the bottom", "0.53 of the way from Γ to K, with 32%, 38%, 20%, 6% and 2% on the layers from the bottom"], "HSE06": ["Γ, with 2%, 14%, 36%, 38% and 9% on the layers from the bottom", "K, with 100%, 0%, 0%, 0% and 0% on the layers from the bottom"]}, "r²SCAN+rVV10_structure": {"cell_A": [[2.7482, -1.5867, 0.0], [2.7482, 1.5867, 0.0], [0.0, 0.0, 43.0]], "fractional_positions": {"S": "0.0000 0.0000 0.1727; 0.0000 0.0000 0.2455; 0.3333 0.3333 0.3183; 0.3333 0.3333 0.3911; 0.6667 0.6667 0.4636; 0.6667 0.6667 0.5364; 0.0000 0.0000 0.6089; 0.0000 0.0000 0.6817; 0.6667 0.6667 0.7545; 0.6667 0.6667 0.8273", "W": "0.3333 0.3333 0.2091; 0.6667 0.6667 0.3547; 0.0000 0.0000 0.5000; 0.3333 0.3333 0.6453; 0.0000 0.0000 0.7909"}}, "run_times": ["r²SCAN+rVV10 relaxation in VASP, 3 runs (3 atoms): 62 to 98 s each on 8 vCPUs (AMD EPYC).", "r²SCAN+rVV10 relaxation in VASP (15 atoms): 826 s on 16 vCPUs (AMD EPYC).", "r²SCAN+rVV10 single point and bands in VASP (15 atoms): 286 s on 32 vCPUs (AMD EPYC).", "rev-vdW-DF2 relaxation in VASP, 3 runs (3 to 15 atoms): 80 to 255 s each on 8 vCPUs (AMD EPYC, Intel Xeon).", "rev-vdW-DF2 single point and bands in VASP (15 atoms): 247 s on 16 vCPUs (AMD EPYC).", "rev-vdW-DF2 single point and bands with spin–orbit coupling in VASP (15 atoms): 985 s on 32 vCPUs (Intel Xeon).", "optB86b-vdW relaxation in VASP, 3 runs (3 to 15 atoms): 68 to 504 s each on 8 vCPUs (AMD EPYC).", "optB86b-vdW single point and bands in VASP (15 atoms): 402 s on 16 vCPUs (AMD EPYC).", "LDA relaxation in VASP, 3 runs (3 to 15 atoms): 35 to 771 s each on 8 vCPUs (AMD EPYC).", "LDA single point and bands in VASP (15 atoms): 242 s on 16 vCPUs (AMD EPYC).", "r²SCAN+rVV10 single points with spin in VASP (15 atoms): 2,911 s on 16 vCPUs (Intel Xeon).", "r²SCAN+rVV10 single points of the layers, together and alone, in VASP (15 atoms): 469 s on 16 vCPUs (AMD EPYC).", "HSE06-D3(BJ) single point in VASP (15 atoms): 1,657 s on 32 vCPUs (AMD EPYC)."]}